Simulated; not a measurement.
{"formula": "Sc4Bi2O", "space_group": "I4/mmm", "property": "surface energy and work function", "of": {"face": "(1 0 1)", "termination": "half a plane of ScO, with Sc at 0.74 Å beneath it as cut"}, "method": {"name": "r²SCAN on a slab", "program": "dft"}, "notes": ["The cut leaves half of one plane on each side, and a face that ends in a whole plane can have very different values.", "The slab is bare and stoichiometric. A learned potential (PET-OMat) chose its cut and starting positions, from which r²SCAN relaxed it.", "The values leave out spin–orbit coupling."], "caution": "Some of these results are doubtful; see the notes after them.", "values": {"surface_energy_J_per_m2": null, "work_function_eV": null}, "structure": {"cell": {"a": 4.22, "c": 16.584}, "sites": [["Sc", "4c", 0, 0.5, 0], ["Sc", "4e", 0, 0, 0.1813], ["Bi", "4e", 0, 0, 0.3619], ["O", "2a", 0, 0, 0]], "relaxed_in": "r²SCAN", "starting_structure": "a calculated one from the Alexandria database", "slab": {"atoms": 56, "thickness_A": 16.4, "surface_cell": {"a": 4.22, "b": 17.11, "gamma": 90.0}}}, "ground_state": {"method": "r²SCAN", "program": "dft", "energy_above_hull_meV_per_atom": 104, "magnetic_order": "none"}, "notes_on_the_results": {"notes": ["More than 3.5 Å below the face, neighbouring atoms move 0.7 Å against each other as the slab relaxes, so it may no longer be a piece of this crystal. So its figures are unreliable, and none is given as a value.", "The cut breaks 22.2 Sc–Sc (2.98 to 3.75 Å), 16.6 Sc–Bi (3.07 to 3.11 Å) and 5.5 Sc–O (2.11 to 3.01 Å) bonds per nm², for the two new faces together."], "on_the_method": {"known_error": "None applies, since it gives no value."}}, "run_times": {"this_property": ["The learned potential PET-OMat, first guess at the structure, which DFT may not use (7 atoms): 9 s on 4 vCPUs (AMD EPYC).", "The learned potential PET-OMat, screening and relaxations of candidate slabs, 3 runs (at most 112 atoms): from 64 s (1 face) to 6.5 min (13 faces) on 16 vCPUs (AMD EPYC), summing to 9.1 min.", "r²SCAN relaxation in a fixed cell (14 atoms, 81 k-points, cell with vacuum, 9 steps): 32 s on 4 vCPUs (Intel Xeon 6975P-C).", "r²SCAN relaxation in a fixed cell, 4 runs (cell with vacuum): from 2.1 min (56 atoms, 27 k-points, 7 steps) to 4.5 min (56 atoms, 18 k-points, 8 steps) on 16 vCPUs, summing to 15 min.", "r²SCAN single point, 4 runs: from 21 s (14 atoms, 169 k-points, cell with vacuum) to 3.2 min (7 atoms, 1,456 k-points) on 4 vCPUs, summing to 8.2 min.", "r²SCAN single point, 6 runs: from 69 s (14 atoms, 840 k-points) to 5.8 min (56 atoms, 42 k-points, cell with vacuum) on 16 vCPUs, summing to 16 min.", "Together these used 11 vCPU-hours.", "These runs were for 5 cuts of its faces together."]}}